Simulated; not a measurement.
{"formula": "HfCo2SiB", "space_group": "I4mm", "property": "relaxed structure and formation energy", "method": {"name": "r²SCAN", "program": "dft", "known_error": "On alloys and other crystals with few anions or none in our tests, it missed measured formation enthalpies by 0.05 eV per atom and volumes by 1.5% on average. Its competing phases and elements may have used any of our builds. Put on one zero, their energies agreed within 0.13 meV per atom in nine of ten, but about one magnetic run in fifty ended in another state."}, "notes": ["A learned potential took the relaxation's first steps, and DFT finished it. No distortion of lower symmetry was looked for, except any that an order of spins or orbitals brings, so the crystal may be unstable against one.", "The values with spin–orbit coupling rest on a further run, with no atom moved. All the others leave it out.", "The hull is built from a list of measured and predicted phases of these elements, in the same method. Most of those were relaxed by a learned potential and then loosely by DFT, which in a few left the potential's cell as it was.", "In our tests the cohesive energies of 22 transition metals missed by 0.4 eV per atom on average, and a compound carries its elements' errors in proportion.", "The states at the Fermi level are averaged over about 0.1 eV.", "Our list of phases has no other structure of this formula, so none was compared.", "r²SCAN puts the magnetic metals Cr, Fe and Co too low in energy beside many of their compounds, so one that has been made can seem unstable, most of all where that element is among its competing phases. In our tests, the formation energies of CoSb, Co₂P, Zr₂Co, HfCo₂, FeGe, FeSi and Cr₃Si lay about 0.1 to 0.2 eV per atom above measured ones, but those of Pt's alloys with Cr or Fe (CrPt₃, FePt, FePt₃ and Fe₃Pt) lay about as far below."], "values": {"formation_energy_eV_per_atom": -0.626, "energy_above_hull_meV_per_atom": 68, "cohesive_energy_eV_per_atom": 5.96, "band_gap_eV": 0.0, "states_at_fermi_level_per_eV_per_atom": 0.46, "unenhanced_sommerfeld_coefficient_mJ_per_K2_per_mol_of_atoms": 1.09, "density_g_per_cm3": 9.68, "volume_Å3_per_atom": 11.5, "magnetic_order": "none", "formation_energy_with_spin_orbit_eV_per_atom": -0.626, "band_gap_with_spin_orbit_eV": 0.0, "states_at_fermi_level_with_spin_orbit_per_eV_per_atom": 0.47, "dimensions_of_bonding": 3, "is_polar": true, "nearest_neighbours_Å": {"Co–B": 2.07, "Si–B": 2.14, "Hf–B": 2.73}, "neighbours": {"Hf": "4 B at 2.73 Å, 8 Co (4 at 2.74 and 4 at 3.00 Å), 4 Si at 2.76 Å and 4 Hf at 3.58 Å [1 more B at 3.45 Å]", "Co": "2 B at 2.07 Å, 2 Si at 2.22 Å, 4 Co at 2.53 Å and 4 Hf (2 at 2.74 and 2 at 3.00 Å)", "Si": "1 B at 2.14 Å, 4 Co at 2.22 Å and 4 Hf at 2.76 Å", "B": "4 Co at 2.07 Å, 1 Si at 2.14 Å and 4 Hf at 2.73 Å"}, "shortest_distances_of_other_pairs_Å": {"Si–Si": 3.58}, "lowest_mixture_of_other_formulas": [{"formula": "Hf6Co16Si7", "space_group": "Fm-3m", "share_of_atoms": 0.483, "formation_energy_eV_per_atom": -0.605, "structure_is_from": "the Materials Project"}, {"formula": "HfB2", "space_group": "P6/mmm", "share_of_atoms": 0.3, "formation_energy_eV_per_atom": -1.07, "structure_is_from": "the Materials Project"}, {"formula": "CoSi", "space_group": "P2_13", "share_of_atoms": 0.117, "formation_energy_eV_per_atom": -0.479, "structure_is_from": "the Materials Project"}, {"formula": "Co3Si", "space_group": "Fm-3m", "share_of_atoms": 0.1, "formation_energy_eV_per_atom": -0.24, "structure_is_by_analogy": true}], "energy_above_that_mixture_meV_per_atom": 68}, "structure": {"cell": {"a": 3.581, "c": 8.963}, "sites": [["Hf", "2a", 0, 0, 0], ["Co", "4b", 0, 0.5, 0.2308], ["Si", "2a", 0, 0, 0.3762], ["B", "2a", 0, 0, 0.6147]], "relaxed_in": "r²SCAN", "before_relaxation": {"source": "a calculated one from the Open Quantum Materials Database", "space_group": "I4mm", "cell": {"a": 3.607, "c": 9.007}, "sites": [["Hf", "2a", 0, 0, 0], ["Co", "4b", 0, 0.5, 0.231], ["Si", "2a", 0, 0, 0.3785], ["B", "2a", 0, 0, 0.6151]]}}, "notes_on_the_results": {"notes": ["The formation energy is relative to hcp Hf, ferromagnetic fcc Co (lower in r²SCAN than its usual form), diamond Si and α-rhombohedral B.", "No lower state came from starting with parallel or opposed spins."]}, "run_times": {"relaxation_and_ground_state": ["The learned potential PET-OMat, first guess at the structure, which DFT may not use (5 atoms): 12 s on 4 vCPUs (Intel Xeon).", "r²SCAN single point, 11 runs: from 5 s (5 atoms, 147 k-points, spin-polarised) to 21 s (10 atoms, 288 k-points, spin-polarised, light settings) on 4 vCPUs (AMD EPYC), summing to 2.4 min.", "r²SCAN relaxation (5 atoms, 600 k-points, 6 steps): 16 s on 4 vCPUs (AMD EPYC).", "r²SCAN single point with band energies (5 atoms, 864 k-points, bands at 336 k-points): 17 s on 4 vCPUs (AMD EPYC).", "r²SCAN single point with density of states (5 atoms, 432 k-points, 3,456-point k-mesh for the density of states): 15 s on 4 vCPUs (AMD EPYC).", "r²SCAN+SOC single point with density of states (5 atoms, 432 k-points, 3,456-point k-mesh for the density of states): 34 s on 16 vCPUs (AMD EPYC).", "Together these used 23 vCPU-minutes."]}}